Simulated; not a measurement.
{"material": "amorphous SiO₂/largely crystalline HfO₂ with an oxide layer of 50% Sn and 50% W, at 10.9×10¹⁴ cations/cm²", "family": "thinner and thicker dipole layers between amorphous silica and largely crystalline hafnia", "design": {"dopant": "W", "codopant": "Sn", "share": 50, "cations": 12}, "added_cations_1e14_per_cm2": {"Sn": 5.44, "W": 5.44}, "method": "Learned potentials made this structure. NEP89 quenched the two films, and PET-MAD relaxed them, and then, with every mass set to 25 u, melted the middle of the stack at 5000 K, held it at 3200 K for 4.5 ps, cooled it to 1400 K in 9 ps and then to 100 K, and relaxed it. r²SCAN at 500 eV (PAW, Γ point, dipole correction) then relaxed it for up to 12 steps, towards 0.12 eV/Å. Atoms tagged 0 stayed where the potentials put them, and those tagged 2 moved as one body. The undoped stacks' and crystalline oxides' values were calculated beforehand in the DFT code, with the same PAW files. A threshold shift is the vacuum step of a blank, which is the same stack with a layer of HfO₂, less this stack's. The blank's layer has as many cations as this one. What HSE06 adds to the blank is taken from a blank with eight. No cell was tested for whether bonds still join the silica to the hafnia.", "check_against_measurements": "At this dose the method failed its check. With La, Al and Y, mean shifts from the blank were 0.37 V off, where predicting no shift gives 0.29, though the three came out in the measured order. From the stack with no layer, which wasn't the check's zero, they were 0.20 V off. The measured values were interpolated or scaled from other doses, and the other elements and quantities are unchecked at this one. No measured shift was compared for Sn. No measured shift was compared for W.", "limits": "There is no silicon channel, gate metal or fixed charge, and the layer was put at the interface by hand. The potentials have no explicit long-range electrostatics. PET-MAD's energies favour large dipoles more than r²SCAN's do, so it probably exaggerates differences between layers. The slab's free faces can set its gap. The melt's height is fixed by an assumed volume for each oxide, which the added thickness mostly repeats.", "note": "This is one small glass. Its step scatters from glass to glass by 0.6 to 1.2 V, depending on the layer, so only the mean of many is a prediction. A state's shares are as the DFT code divides it among the atoms, and another division would give other shares.", "zero_of_the_shifts": "The blank only adds HfO₂ to HfO₂, which should shift nothing, yet its vacuum step lies 0.41 ± 0.05 V from that of the stack with no layer, for an unknown cause. So the zero of these shifts is unsure by about that much, and those from the blank were mostly more negative than the measured ones.", "threshold_shift_of_all_cells_V": {"mean": -0.424, "standard_error": 0.084, "cells": 115, "mean_from_the_stack_with_no_layer": -0.031}, "left_out_of_the_mean_because": "the gap was under 0.2 eV", "r2SCAN": {"vacuum_step_hafnia_less_silica_eV": -0.617, "slab_gap_eV": 0.004, "highest_filled_state_shares": {"Si": 0.0, "O": 0.9, "Hf": 0.04, "Sn": 0.06, "W": 0.01}, "lowest_empty_state_shares": {"Si": 0.01, "O": 0.55, "Hf": 0.01, "Sn": 0.4, "W": 0.03}, "threshold_shift_V": -0.997, "largest_force_left_eV_per_angstrom": 0.085, "dopants": {"Sn": {"effective_coordination_number": 4.66, "oxygen_bond_angstrom": 2.024, "share_of_its_oxygens_on_Si": 0.28, "share_of_its_oxygens_on_Hf": 0.24}, "W": {"effective_coordination_number": 4.37, "oxygen_bond_angstrom": 1.823, "share_of_its_oxygens_on_Si": 0.14, "share_of_its_oxygens_on_Hf": 0.38}}, "Si_O_Si_bridges": 43, "oxygens_on_one_Si": 10, "O_O_bonds": 0}, "structure_from_the_learned_potentials": {"cell_angstrom": [10.5, 10.5, 32.0], "elements": "Si O Si O O Si Si O Si O O O O Si O Si O O O O Si O Si O O Si Si Si O O O O Si O O Si O O O Si O O O Si O Si O O O O O O O Si Si O O O O O O O Si Si Si O Si O O Si O O Hf Hf Hf Hf Hf O O O Hf Hf O Hf Hf O O O O O O Hf O O O O O O Hf Hf O Hf O O O O O O Hf O O O Hf O Hf O Hf Hf O O O O O Hf O Hf O O O O O Hf Hf O Hf Hf O O O O O O O O O O O Sn O Sn O O Sn O O O Sn W O O Sn O O O Sn O O O W O O O O O W O O W O W O O O O W O", "tags": "111100101001000000000101111000010101001010100010101100110001111111110011222122222111221121121212111112121112121222121121221212121221122121112122111111111111111111111111111111111111111111", "positions_angstrom": [[6.838, 4.765, 9.113], [3.876, 5.77, 11.802], [0.306, 1.279, 11.701], [0.019, 7.483, 12.701], [0.617, 8.298, 5.841], [5.634, 7.336, 8.521], [4.253, 5.713, 10.245], [6.863, 6.361, 8.971], [10.298, 7.448, 11.105], [8.092, 10.269, 7.917], [0.619, 5.64, 5.976], [4.75, 7.272, 9.898], [3.835, 1.949, 5.35], [0.667, 4.243, 6.806], [4.625, 6.351, 7.695], [8.202, 0.136, 6.322], [4.425, 3.103, 7.592], [7.179, 9.641, 5.51], [0.771, 4.534, 8.405], [8.822, 2.155, 8.551], [4.677, 1.736, 8.43], [5.343, 4.571, 9.769], [8.435, 2.931, 7.184], [2.768, 9.46, 9.8], [7.158, 10.125, 12.949], [3.444, 6.917, 12.864], [4.291, 1.779, 11.399], [1.352, 7.004, 6.436], [7.817, 1.752, 6.2], [5.42, 7.312, 5.349], [9.778, 3.491, 6.484], [0.225, 8.741, 10.274], [3.579, 0.453, 5.993], [2.23, 0.895, 15.179], [2.006, 3.444, 6.374], [3.756, 9.491, 11.135], [9.753, 10.49, 5.842], [1.272, 7.04, 8.07], [3.696, 7.614, 16.815], [5.799, 8.831, 5.915], [3.514, 0.414, 11.879], [2.869, 7.014, 5.888], [1.423, 1.824, 12.777], [7.788, 0.97, 8.965], [6.238, 1.427, 8.754], [0.658, 9.84, 6.338], [7.861, 4.54, 10.347], [2.009, 0.063, 5.784], [0.676, 6.188, 10.525], [0.725, 9.852, 7.947], [7.824, 0.268, 10.417], [9.91, 0.17, 12.427], [3.978, 0.544, 7.571], [3.627, 3.347, 6.196], [8.017, 5.744, 11.445], [0.882, 0.744, 10.271], [5.976, 8.555, 7.508], [4.214, 4.76, 5.597], [7.401, 4.099, 7.707], [2.303, 6.366, 13.837], [8.741, 7.061, 10.854], [3.913, 1.927, 9.826], [9.45, 3.431, 12.735], [1.404, 5.812, 9.15], [6.602, 0.036, 11.499], [3.181, 8.316, 12.099], [1.181, 9.823, 9.538], [9.992, 2.688, 11.4], [4.566, 9.791, 5.432], [4.319, 6.324, 6.092], [8.372, 2.518, 13.461], [2.902, 5.367, 9.455], [6.884, 4.362, 25.119], [9.472, 2.608, 26.218], [4.221, 9.611, 26.21], [8.662, 6.831, 19.39], [9.474, 9.608, 26.215], [8.325, 0.862, 26.643], [5.475, 6.109, 24.635], [2.753, 6.11, 24.83], [1.638, 4.361, 25.122], [3.29, 6.04, 22.491], [1.405, 7.296, 22.983], [8.512, 2.803, 22.605], [9.471, 6.107, 26.217], [5.515, 4.364, 26.594], [1.739, 0.728, 17.676], [7.191, 4.295, 23.042], [0.265, 7.863, 26.584], [1.116, 8.64, 15.955], [10.105, 6.065, 15.632], [1.638, 7.862, 25.114], [8.286, 7.932, 23.005], [8.323, 4.361, 26.646], [9.303, 0.251, 20.815], [0.264, 4.357, 26.592], [3.5, 8.144, 21.633], [4.37, 4.351, 22.502], [1.705, 7.438, 17.415], [6.178, 4.583, 21.241], [10.325, 2.436, 21.623], [6.887, 7.856, 25.116], [9.714, 4.797, 22.153], [2.75, 2.613, 24.834], [7.89, 0.905, 23.045], [10.112, 7.276, 20.89], [4.778, 7.2, 13.776], [0.226, 2.603, 24.636], [0.783, 4.231, 20.818], [8.005, 6.107, 24.824], [6.169, 10.047, 21.315], [5.472, 2.619, 24.634], [6.888, 0.861, 25.116], [2.75, 9.612, 24.822], [8.061, 9.66, 21.91], [5.514, 0.863, 26.583], [5.708, 1.597, 20.351], [1.581, 8.058, 20.966], [8.324, 7.854, 26.643], [4.032, 0.971, 19.359], [8.0, 2.613, 24.829], [3.074, 7.865, 26.641], [0.454, 9.443, 22.09], [4.221, 2.613, 26.22], [5.761, 6.238, 15.981], [1.635, 0.861, 25.116], [1.731, 1.111, 22.929], [3.074, 0.86, 26.642], [9.546, 0.496, 17.621], [0.223, 9.612, 24.63], [5.515, 7.862, 26.587], [5.422, 8.236, 20.789], [3.261, 2.667, 22.574], [3.074, 4.364, 26.651], [4.223, 6.112, 26.22], [9.834, 6.662, 22.801], [5.474, 9.607, 24.627], [1.595, 0.355, 20.155], [8.836, 3.332, 17.312], [1.88, 4.387, 22.977], [0.23, 6.106, 24.637], [5.301, 6.452, 21.657], [0.264, 0.856, 26.59], [7.997, 9.608, 24.834], [6.134, 4.411, 14.176], [0.88, 3.22, 16.076], [5.225, 8.085, 18.878], [8.643, 0.51, 13.961], [6.697, 6.168, 12.253], [8.969, 7.686, 16.163], [7.372, 2.72, 21.042], [4.085, 3.025, 12.342], [0.39, 5.94, 13.848], [2.018, 8.299, 19.105], [0.878, 3.022, 19.009], [9.172, 9.473, 15.338], [0.172, 4.289, 17.586], [0.545, 0.643, 21.492], [10.028, 5.129, 19.333], [7.81, 6.98, 14.558], [0.553, 10.466, 16.19], [3.311, 2.975, 17.699], [5.892, 1.49, 11.575], [10.222, 1.302, 14.98], [4.986, 2.584, 14.169], [5.411, 9.523, 10.916], [9.012, 5.014, 12.528], [5.885, 9.18, 16.235], [1.583, 2.443, 14.576], [2.433, 2.844, 20.754], [3.053, 3.42, 14.593], [7.493, 7.336, 17.551], [2.083, 5.906, 20.866], [5.144, 3.441, 20.034], [8.213, 1.629, 17.304], [7.562, 8.202, 20.439], [1.679, 5.516, 17.476], [6.254, 6.165, 14.158], [0.287, 3.929, 13.639], [5.476, 7.76, 17.079], [10.027, 7.549, 17.884], [4.73, 1.568, 22.07], [6.972, 1.361, 18.54], [7.531, 1.212, 15.721], [2.554, 1.907, 18.778], [7.335, 5.529, 19.968]]}, "structure_after_r2SCAN": {"cell_angstrom": [10.5, 10.5, 32.0], "elements": "Si O Si O O Si Si O Si O O O O Si O Si O O O O Si O Si O O Si Si Si O O O O Si O O Si O O O Si O O O Si O Si O O O O O O O Si Si O O O O O O O Si Si Si O Si O O Si O O Hf Hf Hf Hf Hf O O O Hf Hf O Hf Hf O O O O O O Hf O O O O O O Hf Hf O Hf O O O O O O Hf O O O Hf O Hf O Hf Hf O O O O O Hf O Hf O O O O O Hf Hf O Hf Hf O O O O O O O O O O O Sn O Sn O O Sn O O O Sn W O O Sn O O O Sn O O O W O O O O O W O O W O W O O O O W O", "tags": "111100101001000000000101111000010101001010100010101100110001111111110011222122222111221121121212111112121112121222121121221212121221122121112122111111111111111111111111111111111111111111", "positions_angstrom": [[6.858, 4.768, 9.118], [3.948, 5.761, 11.817], [0.401, 1.299, 11.726], [0.088, 7.521, 12.686], [0.617, 8.298, 5.841], [5.634, 7.336, 8.521], [4.279, 5.714, 10.242], [6.863, 6.361, 8.971], [10.352, 7.463, 11.092], [8.092, 10.269, 7.917], [0.619, 5.64, 5.976], [4.757, 7.284, 9.901], [3.835, 1.949, 5.35], [0.667, 4.243, 6.806], [4.625, 6.351, 7.695], [8.202, 0.136, 6.322], [4.425, 3.103, 7.592], [7.179, 9.641, 5.51], [0.771, 4.534, 8.405], [8.822, 2.155, 8.551], [4.677, 1.736, 8.43], [5.367, 4.564, 9.783], [8.435, 2.931, 7.184], [2.808, 9.453, 9.792], [7.243, 10.176, 12.993], [3.512, 6.916, 12.865], [4.286, 1.738, 11.381], [1.352, 7.004, 6.436], [7.817, 1.752, 6.2], [5.42, 7.312, 5.349], [9.778, 3.491, 6.484], [0.262, 8.762, 10.268], [3.579, 0.453, 5.993], [2.342, 0.933, 15.221], [2.006, 3.444, 6.374], [3.788, 9.471, 11.129], [9.753, 10.49, 5.842], [1.272, 7.04, 8.07], [3.83, 7.434, 16.889], [5.799, 8.831, 5.915], [3.519, 0.394, 11.884], [2.869, 7.014, 5.888], [1.509, 1.832, 12.838], [7.788, 0.97, 8.965], [6.238, 1.427, 8.754], [0.658, 9.84, 6.338], [7.896, 4.544, 10.343], [2.009, 0.063, 5.784], [0.729, 6.197, 10.533], [0.725, 9.852, 7.947], [7.828, 0.312, 10.439], [10.005, 0.194, 12.462], [3.978, 0.544, 7.571], [3.627, 3.347, 6.196], [8.082, 5.742, 11.436], [0.96, 0.753, 10.296], [5.976, 8.555, 7.508], [4.214, 4.76, 5.597], [7.401, 4.099, 7.707], [2.379, 6.342, 13.837], [8.802, 7.056, 10.839], [3.919, 1.908, 9.828], [9.55, 3.45, 12.763], [1.426, 5.808, 9.141], [6.648, 0.051, 11.551], [3.223, 8.299, 12.093], [1.219, 9.835, 9.528], [10.105, 2.714, 11.432], [4.566, 9.791, 5.432], [4.319, 6.324, 6.092], [8.47, 2.524, 13.475], [2.924, 5.365, 9.464], [7.15, 4.426, 25.199], [9.737, 2.673, 26.298], [4.487, 9.675, 26.29], [8.888, 6.884, 19.46], [9.739, 9.672, 26.295], [8.59, 0.926, 26.723], [5.74, 6.174, 24.714], [3.019, 6.175, 24.91], [1.903, 4.426, 25.201], [3.472, 6.124, 22.532], [1.64, 7.348, 23.028], [8.699, 2.848, 22.678], [9.736, 6.171, 26.297], [5.781, 4.428, 26.674], [1.872, 0.795, 17.763], [7.421, 4.368, 23.112], [0.53, 7.928, 26.664], [1.346, 8.733, 15.988], [10.225, 6.19, 15.612], [1.903, 7.926, 25.194], [8.486, 7.987, 23.075], [8.589, 4.426, 26.725], [9.52, 0.287, 20.904], [0.53, 4.421, 26.671], [3.675, 8.209, 21.623], [4.582, 4.424, 22.577], [1.807, 7.429, 17.412], [6.365, 4.656, 21.356], [10.532, 2.456, 21.746], [7.152, 7.92, 25.195], [9.932, 4.85, 22.252], [3.016, 2.678, 24.914], [8.048, 0.952, 23.11], [10.283, 7.331, 20.976], [4.854, 7.22, 13.775], [0.492, 2.668, 24.715], [0.983, 4.262, 20.94], [8.271, 6.172, 24.904], [6.38, 10.134, 21.284], [5.737, 2.684, 24.714], [7.153, 0.926, 25.196], [3.016, 9.676, 24.902], [8.258, 9.72, 21.986], [5.779, 0.927, 26.662], [5.922, 1.646, 20.406], [1.75, 8.128, 20.998], [8.59, 7.918, 26.723], [4.228, 1.022, 19.43], [8.266, 2.677, 24.909], [3.34, 7.929, 26.721], [0.631, 9.486, 22.208], [4.487, 2.677, 26.3], [5.893, 6.187, 15.957], [1.901, 0.925, 25.196], [1.986, 1.143, 23.006], [3.34, 0.924, 26.721], [9.647, 0.485, 17.662], [0.489, 9.677, 24.71], [5.78, 7.926, 26.666], [5.585, 8.308, 20.812], [3.48, 2.74, 22.672], [3.339, 4.429, 26.731], [4.488, 6.176, 26.3], [10.039, 6.703, 22.911], [5.739, 9.671, 24.707], [1.814, 0.313, 20.271], [8.978, 3.327, 17.359], [2.099, 4.428, 23.031], [0.496, 6.171, 24.717], [5.48, 6.527, 21.692], [0.53, 0.92, 26.669], [8.263, 9.673, 24.913], [6.245, 4.409, 14.108], [1.03, 3.259, 16.126], [5.377, 8.166, 18.9], [8.765, 0.525, 14.004], [6.768, 6.178, 12.251], [9.027, 7.716, 16.177], [7.575, 2.779, 21.103], [4.057, 3.049, 12.258], [0.453, 5.984, 13.83], [2.103, 8.265, 19.104], [1.009, 3.01, 19.143], [9.308, 9.486, 15.346], [0.303, 4.235, 17.725], [0.772, 0.676, 21.607], [10.172, 5.155, 19.437], [7.875, 7.065, 14.526], [0.694, 10.507, 16.28], [3.441, 3.047, 17.828], [5.887, 1.497, 11.668], [10.345, 1.342, 15.063], [5.053, 2.788, 13.976], [5.451, 9.545, 10.965], [9.09, 5.021, 12.524], [5.916, 9.119, 16.217], [1.685, 2.465, 14.63], [2.628, 2.866, 20.844], [3.23, 3.417, 14.672], [7.578, 7.292, 17.562], [2.254, 5.949, 20.92], [5.341, 3.517, 20.108], [8.334, 1.633, 17.32], [7.731, 8.237, 20.509], [1.74, 5.5, 17.517], [6.34, 6.211, 14.16], [0.372, 3.952, 13.691], [5.594, 7.717, 17.126], [10.116, 7.627, 17.89], [4.971, 1.65, 22.134], [7.11, 1.39, 18.568], [7.614, 1.234, 15.74], [2.726, 1.935, 18.889], [7.497, 5.629, 20.04]]}, "run_times": ["melt and quench of 2 cells with the learned potential PET-MAD, 64 runs (186 atoms): 2,515 to 9,291 s each on 4 vCPUs (AMD EPYC, Intel Xeon).", "r²SCAN relaxation, 127 runs (186 atoms): 167 to 864 s each on 16 vCPUs (AMD EPYC, Intel Xeon).", "HSE06 single point, 4 runs (186 atoms): 613 to 890 s each on 16 vCPUs (AMD EPYC)."]}